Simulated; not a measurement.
{"formula": "RuAsSe", "space_group": "P2_1", "property": "point defect", "of": {"defect": "interstitial H"}, "method": {"name": "HSE06 supercell at one k-point, with the atoms held where r²SCAN left them after a search in PBEsol, and corrected for its size", "program": "VASP 6.6.1, with our DFT code for the band gap and the permittivities, and pydefect 0.10.1 for the correction", "known_error": "Hydrogen's levels were 0.09 eV from measured ones on average in eight semiconductors."}, "notes": ["Charges from +1 to −1 were calculated, in a supercell of 72 atoms whose images lie 11.5 Å apart. There, at one mean-value k-point, away from Γ, VASP relaxed 15 defect structures with PBEsol, and then, with r²SCAN, the best at each charge that the defect held. A relaxation stops, often at its first step in the second functional, once it is predicted to gain under 4 meV more in the first or 8 meV in the second, and that gain is counted. One that runs out of steps may have up to 50 meV left. The size correction (after Kumagai and Oba) uses a static permittivity of 23 to 26 by axis.", "Only its likeliest places were calculated, so a lower one may have been missed. Only the nearest neighbours are listed, so longer bonds may be left out."], "caution": "Some of these results are doubtful; see the notes after them.", "structure": {"cell": {"a": 6.12, "b": 6.09, "c": 6.201, "beta": 112.98}, "sites": [["Ru", "2a", 0.2243, 0, 0.4571], ["Ru", "2a", 0.2247, 0.4985, 0.9591], ["As", "2a", 0.1553, 0.1397, 0.0737], ["As", "2a", 0.3501, 0.6332, 0.3758], ["Se", "2a", 0.1603, 0.3748, 0.5672], ["Se", "2a", 0.3461, 0.8808, 0.8799]], "relaxed_in": "r²SCAN", "starting_structure": "a calculated one from the Open Quantum Materials Database"}, "values": {"host_band_gap_eV": 1.69, "stable_charges": [1, 0], "transition_levels": [{"charges": "+1/0", "above_valence_band_eV": null, "below_conduction_band_eV": null}]}, "ground_state": {"method": "r²SCAN", "program": "our DFT code", "energy_above_hull_meV_per_atom": 33, "magnetic_order": "none"}, "notes_on_the_results": {"notes": ["VASP then ran HSE06 on two of the defect's structures and on the perfect cell, with the atoms held. Those are the states that were stable in r²SCAN or might become so, and the hybrid hasn't tested any other charge. The valence-band top is the perfect cell's highest level, moved by r²SCAN's step from its k-point to the true top, and the gap of 1.7 eV is HSE06's by our DFT code.", "A carrier is widely spread in the hybrid. In so small a cell its exchange with itself and the size correction then make its level too deep, so that isn't settled.", "As the Fermi level rises through the gap, the defect's charge goes from +1 to 0. (+1/0) isn't settled, and came out 1.38 eV above the valence-band top and 0.31 eV below the conduction-band bottom. No negative state was found to be stable in the gap.", "Counting from the valence-band top, the study from r²SCAN's energies, in the same gap, has (+1/0) shallow, about 0.045 eV from the conduction-band bottom by a hydrogen-like model.", "At a charge of +1, it has 1 Ru at 1.59 Å. At a charge of 0, with one unpaired electron and 58% of the atoms' spin on two Ru, it has 1 Ru at 1.63 Å.", "At a charge of 0, HSE06 leaves a force of 1.7 eV/Å, net of any in the perfect cell, on an atom, so that state might gain up to some tenths of an eV by relaxing. At a charge of 0 a carrier has a wide orbital, which in so small a cell gains up to 0.10 eV too much by exchange with itself, so it may be bound that much less.", "The remaining notes are on the crystal's structure and ground state.", "The crystal lies 33 meV per atom above another structure of this formula, one from our own calculations in space group P2_1/c.", "At its size, the gap in r²SCAN is typically 20 to 40% too narrow, by our tests, and can be under half the real one."]}, "run_times": {"this_property": ["Our DFT code, r²SCAN single point (12 atoms, 48 k-points): 19 s on 4 vCPUs (Intel Xeon).", "Our DFT code, HSE06 single point with band energies (12 atoms, 72 k-points, bands at 6 k-points): 4.7 min on 16 vCPUs (Intel Xeon).", "Our DFT code, r²SCAN single point with band energies (12 atoms, 96 k-points, bands at 4 k-points): 29 s on 4 vCPUs (Intel Xeon).", "Our DFT code, r²SCAN DFPT Γ-point phonons, permittivity and Born charges with their ground state (12 atoms, 5×5×5 k-mesh, further k-points of its own for the field's response): 3.1 min on 16 vCPUs (Intel Xeon).", "pydefect, finite-size charge corrections, 16 runs: 1 to 3 s each on 4 vCPUs, summing to 33 s.", "Its runs, timed or not, include those on the perfect crystal, and the semilocal search for the defect's structures."]}}